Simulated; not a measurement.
{"formula": "AuIrF6", "space_group": "P-1", "property": "refractive index and optical absorption", "method": {"name": "r²SCAN by independent particles, moved to HSE06's gap, without excitons, local fields, phonons or spin–orbit coupling", "program": "dft", "known_error": "We have no test on magnets, and in our tests on 54 other crystals with direct gaps over 1.2 eV, it missed the refractive index measured below the gap by 3% on average."}, "notes": ["Spin–orbit coupling, which is left out, may change the gap and this spectrum.", "The onsets share the error of HSE06's gap. In our one test on a magnet of a 4d or 5d metal HSE06's gap was about 2 eV wider than the measured one, and in 44 magnetic insulators of 3d metals it missed by 0.7 eV on average.", "Coordinates of k are in the reciprocal axes of the conventional cell.", "The remaining notes are on the crystal's structure and ground state.", "The magnetic orders were compared without spin–orbit coupling, which is strong on Ir, and can change which is lowest.", "r²SCAN can choose the wrong magnetic order, or give one to a crystal that really has none."], "caution": "The crystal's structure or ground state is in some doubt; see the notes after the results.", "structure": {"cell": {"a": 5.052, "b": 4.972, "c": 5.492, "alpha": 106.83, "beta": 93.1, "gamma": 117.76}, "sites": [["Au", "1a", 0, 0, 0], ["Ir", "1f", 0.5, 0, 0.5], ["F", "2i", 0.14, 0.6125, 0.2839], ["F", "2i", 0.256, 0.1356, 0.7032], ["F", "2i", 0.4382, 0.1946, 0.2529]], "relaxed_in": "r²SCAN", "starting_structure": "a calculated one from the Alexandria database"}, "values": {"refractive_index_at_long_wavelengths": 2.38, "electronic_permittivity": 5.67, "refractive_index_at_589_nm": 2.51, "refractive_index_at_589_nm_by_polarisation": {"at 40° from c": 1.29, "perpendicular to the ac plane": 1.91, "at 37° from a": 4.27}, "birefringence_at_long_wavelengths": 0.802, "birefringence_at_589_nm": 2.982, "abbe_number": null, "onset_of_direct_absorption_at_1_per_μm_eV": 1.64, "onset_above_band_gap_eV": 0.03, "onset_of_direct_absorption_at_10_per_μm_eV": 1.68, "direct_absorption_at_589_nm_per_μm": 45, "efficiency_of_an_ideal_solar_cell_0.5_μm_thick_by_direct_absorption_percent": 29.3}, "ground_state": {"method": "r²SCAN", "program": "dft", "energy_above_hull_meV_per_atom": 31, "magnetic_order": "ferromagnetic"}, "notes_on_the_results": {"notes": ["Every transition is moved up by 1.23 eV, which makes the least direct gap 1.64 eV, as in HSE06. The band gap in HSE06 is 1.62 eV, and without phonons nothing is absorbed between the two.", "The transition across r²SCAN's least direct gap, at a point near k = (0.14, 0.15, −0.6), is weak: its Kane energy 2|p|²/m is 0.12 eV, as a mean over polarisations. No transition at that point up to 3.0 eV higher has a mean Kane energy of 1 eV. But absorption is strong just above that gap, so the transition across the least direct gap doesn't describe the edge.", "Some polarisation reaches 1 per μm at 1.64 eV, and at 1.73 eV all of them do, a spread of 0.09 eV. The first polarisation lies at 46° from c and the last nearly perpendicular to the ac plane, 88° apart.", "Up to 9 eV, the mean ε₂, smoothed, has 6 peaks, of which the lowest in energy and the most prominent are 10 at 1.8 eV, 1.6 at 3.0 eV, 1.2 at 3.9 eV and 2.9 at 5.2 eV.", "Light of 589 nm lies above the direct gap, so the index there is the real part of a complex one, which we haven't tested and which can change fast with the wavelength. The mean index doesn't rise from 656 nm to 486, where it is 2.50 and 0.61, so it has no Abbe number.", "Sunlight (AM1.5G) offers 24.9 mA/cm² above the band gap of 1.62 eV, of which a film 500 nm thick on a mirror, with no reflection at its front, absorbs 24.1. With only the radiative loss of a perfect absorber with that gap, a film's efficiency would be 29.3%. That is as uncertain as the absorption near the edge.", "The shift exceeds the gap that it corrects, so the strength of the absorption near the edge is uncertain. Where that absorption is strong, the index is uncertain too, even at long wavelengths. In a magnet one shift for all transitions is crude, and those within an ion's own shell, which colour many such crystals, are missing. Local fields would lower the index and the absorption most for light polarised perpendicular to its layers. In our tests on four layered semiconductors, that index less the one within the layers was 0.2 to 0.6 too high, so a large birefringence may be half the real one, and a small one many times too small or of the wrong sign. If p, d or f levels of Au and Ir form a band edge, spin–orbit coupling mixes them, which can brighten a weak or forbidden transition, though not one that parity forbids, and can shrink the spread between polarisations.", "The remaining notes are on the crystal's structure and ground state.", "Without a U, the gap in r²SCAN of a compound with moments on an open d shell can be several times too narrow."]}, "run_times": {"this_property": ["HSE06 single point with band energies (8 atoms, 72 k-points, bands at 12 k-points, spin-polarised): 42 s on 16 vCPUs (AMD EPYC).", "r²SCAN single point with independent-particle optics, 2 runs (8 atoms, 384 k-points, spin-polarised): 29 s (1 k-point for the optics, 15 empty bands) and 2.6 min (30 empty bands) on 16 vCPUs (AMD EPYC).", "Together these used 61 vCPU-minutes."]}}